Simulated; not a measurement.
{"formula": "TaNb12Pd3", "space_group": "Pmmm", "property": "optical response and colour of a metal", "method": {"name": "r²SCAN", "program": "dft", "known_error": "In our tests on 21 metals, its reflectance near 633 nm missed the measured one by 4 percentage points in the median, but by 19 to 28 in copper, TiN and AuAl₂, and in an earlier test by 38 in VN."}, "notes": ["The spectrum is that of independent particles, without local fields or spin–orbit coupling. The free electrons' damping isn't calculated, but taken as 0.1 eV. The transitions between bands are smeared by 0.1 eV, and their lifetimes, which would smooth peaks and dips, are left out.", "A reflectance is a flat surface's at normal incidence, and the colour is that of its mirror reflection in daylight. They and ε are means over polarisations. The film is free-standing and has that mean ε, and the sunlight is AM1.5G. The sphere is far smaller than the wavelength, and a value for a range is a mean over photon energy.", "The lowest plasmon is taken as the first energy at which ε₁ rises through zero with an ε₂ under 2, or under 5 if that zero is sharp. The strongest peak of energy loss can lie far higher. Over 8 eV ε₁ often grazes zero, so the plasmon can be many eV wide, and another zero could have counted. Its energy hasn't been tested against measurement."], "values": {"unscreened_plasma_energy_of_free_electrons_eV": 2.42, "least_unscreened_plasma_energy_over_polarisations_eV": 2.02, "polarisation_of_plasmon_and_onset": "along b", "lowest_plasmon_eV": 10.24, "interband_onset_eV": null, "reflectance_percent": {"450 nm": 64, "550 nm": 66, "633 nm": 67, "650 nm": 67}, "permittivity_at_633_nm": {"ε1": -9.9, "ε2": 35}, "interband_ε2": {"0.5 eV": 128, "0.75 eV": 91, "1 eV": 76, "1.25 eV": 58, "1.5 eV": 45, "2 eV": 34, "3 eV": 15, "5 eV": 13}, "plasmonic_quality_−ε1/ε2_at_633_nm": 0.29, "colour_CIELAB": {"L*": 85, "a*": 0, "b*": 2, "C*": 2}, "sunlight_absorbed_by_an_opaque_piece_percent": 31, "daylight_through_a_10_nm_film_percent": 13, "width_of_hyperbolic_range_eV": 0.0, "absorption_of_a_small_sphere_in_water_um2_per_um3": {"400 to 700 nm": 11, "700 to 1350 nm": 2.8}, "mean_interband_ε2_from_800_to_2500_nm": 76}, "structure": {"cell": {"a": 5.205, "b": 5.197, "c": 10.411}, "sites": [["Ta", "1a", 0, 0, 0], ["Nb", "2o", 0.5, 0.2498, 0], ["Nb", "2p", 0.5, 0.2511, 0.5], ["Nb", "2r", 0, 0.5, 0.1302], ["Nb", "2r", 0, 0.5, 0.3794], ["Nb", "4w", 0.2486, 0, 0.2501], ["Pd", "1c", 0, 0, 0.5], ["Pd", "2t", 0.5, 0.5, 0.2526]], "relaxed_in": "r²SCAN", "starting_structure": "a guess, made by putting other elements into another crystal's structure, and relaxing or resizing it with learned potentials"}, "ground_state": {"method": "r²SCAN", "program": "dft", "energy_above_hull_meV_per_atom": 23, "magnetic_order": "none"}, "notes_on_the_results": {"notes": ["The free electrons' plasma energy is 2.42 eV (2.3 along a, 2.9 along b and 2.0 along c). The plasmon is given for light polarised along b, where the crystal conducts best. With the transitions between bands, the lowest plasmon lies at 10.24 eV, where that polarisation's ε₁ rises through zero and ε₂, with the free electrons' part, is 1.8.", "For light polarised along b, the ε₂ of the transitions between bands is already over 1 at 0.3 eV, the lowest energy that is looked at, so no onset is given. A clear window, in which it stays under 1 just above the plasmon, is looked for only where the plasmon lies under 5 eV.", "The absorption of a small sphere of it in water has no strong, clear peak between 0.5 and 5 eV, but rises to 40 μm² per μm³ by 5 eV. The sphere's plasmon needs ε₁ near −3.5 and a small ε₂.", "From 0.3 eV, the lowest energy that is looked at, to 0.95 eV, ε₁ is negative for one polarisation and positive for another, and that is the widest of several such stretches. But to count as hyperbolic it has to be larger in size than ε₂ in both, and no such range is 0.05 eV wide. Within that stretch it comes nearest at 0.54 eV, where ε is 17 + 130i along a, −29 + 110i along b and −5.6 + 127i along c."]}, "run_times": {"this_property": ["r²SCAN single point with independent-particle optics (16 atoms, 216 k-points, 277 bands, k·p interpolation between the k-points): 6.5 min on 4 vCPUs (Intel Xeon)."]}}